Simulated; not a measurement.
{"formula": "BiSBr", "space_group": "Pnma", "property": "relaxed structure and ground state", "method": {"name": "vdW-DF2", "program": "VASP 6.6.1", "in_general": "The crystal is relaxed with density functional theory in VASP, a plane-wave PAW code, using vdW-DF2, a nonlocal van der Waals functional, with spin. DFT starts from a learned potential's guess (PET-MAD or PET-OMat) where that lies near the starting structure, and from the starting structure too where the guess goes far. A few collinear magnetic orders are tried wherever a moment survives, and the relaxation keeps the starting symmetry unless such an order lowers it. All this is at 0 K, for perfectly ordered crystals, without zero-point energy, spin–orbit coupling or a Hubbard U. VASP gives the energies, forces and stresses, and our own optimiser moves the atoms and the cell, with the stress corrected for the finite cutoff.", "caveats": ["Spin–orbit coupling, which is left out, may narrow this gap. In our tests on 266 insulators with bismuth, pooled over methods from PBE and r²SCAN to hybrids and G₀W₀, it took 0.45 eV off the gap in the median, and up to 1.7."]}, "values": {"volume_Å3_per_atom": 31.52, "density_g_per_cm3": 5.64, "formation_energy_eV_per_atom": -0.593, "band_gap_eV": 1.77, "least_direct_gap_eV": 1.8, "magnetic_order": "none"}, "structure": {"cell": {"a": 8.71, "b": 4.239, "c": 10.247}, "sites": [["Bi", "4c", 0.1252, 0.25, 0.1337], ["S", "4c", 0.3352, 0.25, 0.4535], ["Br", "4c", 0.0096, 0.25, 0.6735]], "relaxed_in": "vdW-DF2", "starting_structure": "a calculated one from the Materials Project", "before_relaxation": {"space_group": "Pnma", "cell": {"a": 8.39, "b": 4.085, "c": 10.011}, "sites": [["Bi", "4c", 0.128, 0.25, 0.1326], ["S", "4c", 0.3347, 0.25, 0.4524], ["Br", "4c", 0.0126, 0.25, 0.6789]]}}, "notes_on_the_results": {"notes": ["Relaxed BiSBr: space group Pnma, 12 atoms in the primitive cell, 31.52 Å³ per atom, 5.64 g/cm³", "Neighbours: Bi has 3 S (1 at 2.68 and 2 at 2.83 Å) and 2 Br at 3.13 Å. S has 3 Bi (1 at 2.68 and 2 at 2.83 Å). Br has 2 Bi at 3.13 Å (85° apart).", "The strongest bonds, judged by their lengths, form chains, and the shortest contact between those is S–Br at 3.62 Å.", "Formation energy: −0.593 eV per atom, from rhombohedral Bi (space group R-3m), orthorhombic S₈ (space group Fddd) and solid Br₂ (space group Cmce).", "Magnetism: no moments survive from a start with parallel spins.", "Band gap (vdW-DF2): 1.77 eV, indirect, from a point near k = (0.39, 0, 0) to a point near k = (0.31, 0, 0.38). At their nearest, the two edges' k-points lie 0.24 Å⁻¹ apart. The least direct gap is 1.80 eV, at a point near k = (0.28, 0, 0.33). Spin–orbit coupling, which is left out, may narrow this gap. In our tests on 266 insulators with bismuth, pooled over methods from PBE and r²SCAN to hybrids and G₀W₀, it took 0.45 eV off the gap in the median, and up to 1.7. Here k is in the reciprocal axes of the conventional cell."]}, "run_times": {"this_calculation": ["VASP, vdW-DF2 single point (12 atoms, 16 k-points, spin-polarised, light settings): 69 s on 16 vCPUs (AMD EPYC).", "The learned potential PET-OMat, finite-difference Hessian to precondition DFT's relaxation, 2 runs (12 atoms): 12 to 13 s each on 4 vCPUs (AMD EPYC).", "VASP, vdW-DF2 relaxation, 2 runs (12 atoms): 3.1 min (16 k-points, 5 steps) and 3.9 min (60 k-points, 3 steps) on 16 vCPUs (AMD EPYC).", "VASP, vdW-DF2 single point with band energies (12 atoms, 36 k-points, bands at 160 k-points): 7.0 min on 16 vCPUs (AMD EPYC).", "Together these used 4.1 vCPU-hours."]}}